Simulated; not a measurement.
{"formula": "Y2O2Te", "space_group": "P6_3/mmc", "property": "refractive index and optical absorption", "method": {"name": "r²SCAN with spin–orbit coupling, by independent particles, with the shift that would give HSE06's gap without the coupling, and without excitons, local fields or phonons", "program": "dft", "known_error": "In our tests it missed 15 measured gaps of compounds of Tl, Pb or Bi by 0.4 eV on average, mostly too low, and eight refractive indices were 4% too high."}, "notes": ["Each transition is smeared by 0.1 eV, which limits how well an onset is placed.", "The onsets share the error of HSE06's gap. In our tests on 150 semiconductors to which it gave 1 to 4 eV, HSE06 missed the measured gap by 0.3 eV on average, and was up to about 1 eV too narrow in ionic ones.", "The remaining notes are on the crystal's structure and ground state.", "With spin–orbit coupling a gap in r²SCAN is usually too narrow, so it needn't be nearer the real one than the gap without."], "caution": "Some of these results are doubtful; see the notes after them.", "structure": {"cell": {"a": 3.906, "c": 14.388}, "sites": [["Y", "4f", "1/3", "2/3", 0.0973], ["O", "4f", "1/3", "2/3", 0.5597], ["Te", "2b", 0, 0, 0.25]], "relaxed_in": "r²SCAN", "starting_structure": "a guess, made by putting other elements into another crystal's structure, and relaxing or resizing it with learned potentials"}, "values": {"refractive_index_at_long_wavelengths": 2.44, "electronic_permittivity": 5.96, "refractive_index_at_589_nm": 2.6, "refractive_index_at_589_nm_by_polarisation": {"across c": 2.58, "along c": 2.66}, "birefringence_at_long_wavelengths": 0.096, "birefringence_at_589_nm": 0.078, "abbe_number": null, "onset_of_direct_absorption_at_1_per_μm_eV": 2.21, "onset_above_band_gap_eV": 0.98, "onset_of_direct_absorption_at_10_per_μm_eV": 3.51, "direct_absorption_at_589_nm_per_μm": 0.81, "efficiency_of_an_ideal_solar_cell_0.5_μm_thick_by_direct_absorption_percent": 11.4}, "ground_state": {"method": "r²SCAN", "program": "dft", "energy_above_hull_meV_per_atom": 82, "magnetic_order": "none"}, "notes_on_the_results": {"notes": ["Every transition is moved up by 0.37 eV, which without the coupling would make the least direct gap 1.50 eV, as in HSE06. The coupling narrows r²SCAN's least direct gap by 0.28 eV, to 0.85 eV, which the shift makes 1.22 eV. It narrows r²SCAN's band gap by 0.28 eV, and the same change turns the 1.50 eV in HSE06 into 1.22 eV.", "Direct absorption that is under 1 per μm, but can still matter in a thick piece, begins at the least direct gap of 1.22 eV.", "Some polarisation reaches 1 per μm at 2.07 eV, and at 3.20 eV all of them do, a spread of 1.13 eV. By axis, it is first reached at 2.07 eV across c and 3.20 eV along c.", "Up to 8 eV, the mean ε₂, smoothed by 0.1 eV, has peaks of 8.9 at 6.0 eV and 8.1 at 7.6 eV.", "Light of 589 nm lies above the direct gap, so the index there is the real part of a complex one, which we haven't tested and which can change fast with the wavelength. The mean index rises by 0.0997 from 656 to 486 nm, for an Abbe number of 16.1, which doesn't count, since the crystal absorbs at or near those wavelengths.", "Sunlight (AM1.5G) offers 38.9 mA/cm² above the band gap of 1.22 eV, of which a film 500 nm thick on a mirror, with no reflection at its front, absorbs 13.8. With only the radiative loss of a perfect absorber with that gap, a film's efficiency would be 11.4%.", "Without the coupling, by the same functional and shift, absorption would reach 1 per μm at 2.31 eV, which is 0.81 eV above its band gap of 1.50 eV; the spread between polarisations would be 1.26 eV; at 589 nm the absorption would be 0.58 per μm and the index 2.60; a film's efficiency would be 12.6%.", "The remaining notes are on the crystal's structure and ground state.", "The crystal lies 82 meV per atom above another structure of this formula, one from the Materials Project in space group I4/mmm.", "At its size, the gap in r²SCAN is typically 20 to 40% too narrow, by our tests, and can be under half the real one."]}, "run_times": {"this_property": ["r²SCAN single point (10 atoms, 72 k-points): 7 s on 4 vCPUs (Intel Xeon).", "HSE06 single point with band energies (10 atoms, 98 k-points, bands at 2 k-points): 58 s on 16 vCPUs (Intel Xeon).", "r²SCAN+SOC single point with band energies (10 atoms, 72 k-points, with a search for the band edges over many further k-points): 13 s on 16 vCPUs (Intel Xeon).", "r²SCAN+SOC single point with independent-particle optics (10 atoms, 300 k-points, 19,200-point k-mesh for the optics, 216 bands): 8.8 min on 16 vCPUs (AMD EPYC).", "r²SCAN single point with independent-particle optics (10 atoms, 300 k-points, 19,200-point k-mesh for the optics, 108 bands): 75 s on 16 vCPUs (AMD EPYC).", "r²SCAN single point with independent-particle optics (10 atoms, 98 k-points, 108 bands, k·p interpolation between the k-points): 43 s on 4 vCPUs (AMD EPYC).", "Together these used 3.0 vCPU-hours."]}}